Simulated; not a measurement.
{"material": "amorphous Hf₅₃Al₂₅Zr₂₂ oxide", "nominal_atomic_percent": {"Al": 8.7, "Hf": 18.43, "O": 65.22, "Zr": 7.65}, "how_its_cells_were_made": "The learned potential PET-MAD-S 1.6 cooled 6 melts of about 100 atoms (starting temperature 4200 to 4500 K) at 93 to 99 K/ps, with its pressure corrected to DFT's, to 45% of their starting temperature, and then to 300 K in a few ps. VASP, in r²SCAN+rVV10 without spin, then relaxed each glass's atoms and volume at 0 K. Springs kept the hot anions from pairing. So fast a quench leaves more disorder than a real glass has, and the composition may really crystallise or unmix.", "cell": "Number 2 of 6. One cell's values scatter about the glass's.", "atoms_in_the_cell": {"Al": 10, "Hf": 19, "O": 67, "Zr": 7}, "structure": {"method": "A learned potential's quench, last relaxed in r²SCAN+rVV10 by our DFT code.", "cubic_cell_side_angstrom": 10.706, "positions_angstrom": {"Al": [[7.53, 1.31, 1.09], [8.95, 4.34, 2.14], [0.62, 7.5, 8.82], [4.69, 8.88, 5.22], [1.76, 2.98, 8.73], [6.24, 5.45, 1.85], [1.37, 2.34, 5.77], [8.82, 1.81, 6.17], [10.06, 5.15, 8.42], [7.25, 3.97, 10.47]], "Hf": [[6.11, 0.98, 4.24], [10.24, 8.0, 4.04], [7.57, 7.57, 6.97], [8.76, 5.07, 4.86], [4.01, 0.52, 7.3], [1.9, 1.74, 1.14], [7.21, 8.22, 3.65], [7.25, 4.47, 7.56], [9.76, 0.65, 3.64], [5.08, 5.04, 5.01], [5.44, 1.83, 9.72], [1.57, 5.57, 5.75], [9.77, 2.46, 10.12], [6.48, 7.31, 10.24], [1.04, 4.66, 2.8], [4.08, 8.42, 8.77], [4.05, 4.38, 7.93], [4.87, 10.24, 1.44], [9.77, 7.4, 0.79]], "O": [[10.6, 5.84, 4.35], [2.1, 6.01, 1.5], [4.87, 4.95, 2.97], [6.47, 0.06, 0.21], [0.08, 8.64, 10.28], [2.3, 7.63, 9.54], [1.06, 7.6, 5.53], [8.42, 3.19, 0.98], [6.12, 7.25, 2.22], [6.45, 8.61, 5.6], [8.09, 8.31, 10.61], [8.55, 7.23, 5.04], [6.81, 5.65, 5.77], [1.43, 3.72, 4.69], [7.99, 1.29, 4.68], [4.99, 0.09, 5.59], [3.57, 0.68, 2.62], [4.91, 8.72, 10.57], [0.85, 9.04, 7.85], [10.19, 5.49, 1.63], [8.56, 4.09, 9.17], [5.16, 2.78, 4.28], [9.73, 0.45, 9.69], [2.25, 0.84, 6.25], [9.02, 5.69, 7.03], [10.46, 1.62, 5.58], [0.54, 8.3, 2.31], [5.47, 3.79, 6.66], [10.22, 6.34, 9.71], [4.32, 6.28, 8.76], [2.08, 3.46, 7.06], [0.88, 6.03, 7.68], [9.76, 3.64, 3.52], [6.17, 1.43, 2.26], [3.85, 2.26, 8.37], [7.57, 5.0, 3.11], [5.87, 3.71, 0.99], [8.38, 3.49, 6.14], [0.32, 2.97, 0.92], [4.08, 1.58, 0.45], [0.08, 3.52, 8.69], [5.75, 0.44, 8.36], [7.49, 1.97, 10.04], [8.7, 8.94, 7.76], [3.06, 9.22, 4.44], [7.38, 5.65, 0.44], [2.63, 3.38, 2.15], [3.76, 8.96, 6.8], [5.91, 3.81, 9.12], [7.02, 6.24, 8.49], [5.9, 9.8, 3.22], [8.94, 0.74, 1.88], [4.68, 6.12, 0.71], [3.54, 8.72, 1.98], [8.8, 9.58, 3.96], [3.08, 10.26, 8.83], [1.37, 1.62, 9.74], [2.45, 5.89, 3.89], [8.78, 7.53, 2.55], [3.56, 5.47, 6.28], [4.78, 7.13, 4.49], [1.85, 10.41, 0.73], [0.5, 9.87, 4.45], [0.91, 0.99, 2.78], [2.73, 4.17, 9.61], [8.23, 1.02, 7.54], [6.18, 8.51, 8.42]], "Zr": [[2.96, 5.95, 10.45], [3.82, 6.85, 2.64], [1.0, 10.25, 9.61], [4.59, 2.88, 2.3], [1.95, 9.84, 2.79], [1.71, 9.39, 6.03], [7.82, 10.34, 8.87]]}}, "density": {"method": "The volume that VASP's r²SCAN+rVV10 gave after the learned potential's quench.", "known_error": "It was 4% from the measured density (root mean square) in 45 oxide glasses and dense films.", "g_per_cm3": 7.27}, "thermal_conductivity": {"method": "Calculated by the harmonic theory of Allen and Feldman, in r²SCAN+rVV10 without spin, by our plane-wave PAW DFT code. That relaxed the cell's atoms again at its volume, to 0.003 eV/Å, and found its force constants by perturbation theory, at 500 eV and Γ. They were interpolated to 4×4×4 wavevectors, with the long-ranged forces of the Born charges. A mode's diffusivity sums its couplings to the others by the heat flux, and we gave that sum's delta function a Gaussian's standard deviation of 1.2 meV, which is four spacings of the lower half of the modes. The modes have Bose–Einstein statistics, and the structure is frozen at every temperature. Anharmonicity, the long free paths of sound waves, any electrons' heat and a film's interfaces are left out.", "known_error": "It usually reads low, and it failed its check on films. For about 55 bulk oxide glasses at room temperature, it gave a median 0.8 of the measured value, and 0.65 to 1.1 for eight in ten. About a quarter of those were measured as diffusivities, which we multiplied by our own heat capacities. For 19 oxide and nitride films the median was 0.8 too, but that range was 0.5 to 1.6, and it predicted the changes between one laboratory's films no better than assuming none. In–Zn and In–Ga–Zn oxides read 0.45 to 0.75, and no oxide of Hf or Zr could be checked. Other temperatures are nearly unchecked, and the cold values can be much lower still, as Si₃N₄'s was at 100 K.", "at_300_k_w_per_m_k": 0.928, "along_x_y_and_z_at_300_k_w_per_m_k": [0.939, 0.889, 0.954], "by_temperature_w_per_m_k": {"100 K": 0.415, "150 K": 0.599, "200 K": 0.743, "250 K": 0.85, "300 K": 0.928, "400 K": 1.03, "500 K": 1.08, "600 K": 1.12}}, "dielectric_response": {"method": "Perturbation theory in r²SCAN+rVV10 by our DFT code, on a shifted 2×2×2 mesh, with the ions' part from the harmonic modes at Γ. One soft mode can dominate that part in a cell.", "known_error": "These weren't themselves checked against measurements. In 356 oxide cells both constants were a median 2% above those of a method in VASP, whose static constant erred by about 25% against measured oxides. That one was 1.6 to 1.8 times too high for five of nine films with much La or Zr, and only 0.4 to 0.6 of the four highest measured constants, those of Nb₂O₅, SrTa₂O₆, LaLuO₃ and a bismuth borate.", "electronic_dielectric_constant": 4.1, "static_dielectric_constant": 17.1, "mean_born_charges_e": {"Al": 3.05, "Hf": 4.83, "O": -2.34, "Zr": 4.95}}, "run_times": ["r²SCAN+rVV10 relaxation, perturbation theory with a field and Allen–Feldman sums in our DFT code (103 atoms): 705 s on 16 vCPUs (AMD EPYC)."]}